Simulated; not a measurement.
{"formula": "Ru(CO)3(BF4)2·3H2O", "space_group": "R-3", "property": "refractive index and optical absorption", "method": {"name": "r²SCAN+rVV10 by independent particles, moved to HSE06's gap, without excitons, local fields, phonons or spin–orbit coupling", "program": "dft", "known_error": "In our tests on three crystals of molecules or rare-gas atoms the refractive index was 6 to 9% too high, partly because their relaxed cells are denser than the measured ones."}, "notes": ["If this gap lies between the filled and the empty d levels of Ru, excitations within that shell can absorb light far below it.", "The onsets rest on HSE06's gap, which is too narrow in such crystals, and leave out excitons, which lower a real edge and so take back much of that error, or reverse it. In our two tests, that gap lay 0.3 and 0.4 eV above the measured edge of absorption.", "Coordinates of k are in the reciprocal axes of the conventional cell.", "The remaining notes are on the crystal's structure and ground state.", "In a crystal of molecules, the gap in r²SCAN+rVV10 was typically 35 to 45% narrower than by G₀W₀ in our tests."], "caution": "Some of these results are doubtful; see the notes after them.", "structure": {"cell": {"a": 7.405, "c": 34.06}, "sites": [["Ru", "6c", 0, 0, 0.0804], ["H", "18f", 0.0411, 0.4488, 0.3852], ["H", "18f", 0.0492, 0.4298, 0.6369], ["B", "6c", 0, 0, 0.2234], ["B", "6c", 0, 0, 0.3555], ["C", "18f", 0.0941, 0.57, 0.7793], ["O", "18f", 0.0486, 0.4852, 0.2015], ["O", "18f", 0.0861, 0.5685, 0.6272], ["F", "6c", 0, 0, 0.1829], ["F", "6c", 0, 0, 0.3144], ["F", "18f", 0.0308, 0.839, 0.3693], ["F", "18f", 0.0441, 0.848, 0.2378]], "relaxed_in": "r²SCAN+rVV10", "starting_structure": "a measured one from the Crystallography Open Database"}, "values": {"refractive_index_at_long_wavelengths": 1.58, "electronic_permittivity": 2.49, "refractive_index_at_589_nm": 1.6, "refractive_index_at_589_nm_by_polarisation": {"across c": 1.6, "along c": 1.58}, "birefringence_at_long_wavelengths": 0.015, "birefringence_at_589_nm": 0.017, "abbe_number": 45, "onset_of_direct_absorption_at_1_per_μm_eV": 6.22, "onset_above_band_gap_eV": 0.03, "onset_of_direct_absorption_at_10_per_μm_eV": 6.26, "direct_absorption_at_589_nm_per_μm": 0, "efficiency_of_an_ideal_solar_cell_0.5_μm_thick_by_direct_absorption_percent": 0.0}, "ground_state": {"method": "r²SCAN+rVV10", "program": "dft", "energy_above_hull_meV_per_atom": 15, "magnetic_order": "none"}, "notes_on_the_results": {"notes": ["Every transition is moved up by 1.29 eV, which makes the least direct gap 6.19 eV, as in HSE06. That is also its band gap.", "The transition across r²SCAN+rVV10's least direct gap, at the zone-boundary point k = (0.5, 0, 0.5), is forbidden or nearly so: its Kane energy 2|p|²/m is under 0.01 eV. The first transition at that point whose mean Kane energy is 1 eV or more lies 0.27 eV higher. But absorption is strong just above that gap, so the transition across the least direct gap doesn't describe the edge.", "The polarisations' onsets lie close together: their spread, from where one reaches 1 per μm to where all do, is 0.03 eV.", "Up to 13 eV, the mean ε₂, smoothed by 0.1 eV, has 5 peaks, of which the lowest in energy and the most prominent are 3.4 at 6.4 eV, 5.9 at 7.9 eV, 1.8 at 10.0 eV and 1.9 at 11.9 eV.", "Spin–orbit coupling, which is left out, narrows the band gap by 0.05 eV, and may move the onsets by as much.", "The remaining notes are on the crystal's structure and ground state.", "Its volume ends 6% smaller than in the measured structure from which it began. The calculation leaves out thermal and zero-point expansion."]}, "run_times": {"this_property": ["HSE06 single point with band energies (52 atoms, 16 k-points, bands at 2 k-points): 50 s on 16 vCPUs (Intel Xeon).", "r²SCAN+rVV10 single point with independent-particle optics (52 atoms, 32 k-points, 271 bands, k·p interpolation between the k-points): 24 s on 16 vCPUs (Intel Xeon).", "r²SCAN+rVV10 single point with independent-particle optics (52 atoms, 32 k-points, 1 k-point for the optics, 96 empty bands): 40 s on 16 vCPUs (Intel Xeon).", "Together these used 30 vCPU-minutes."]}}